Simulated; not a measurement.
{"formula": "Ba13Sn8Si6As22", "space_group": "I-42m", "property": "point defect", "of": {"defect": "La on Ba's site", "site": ["Ba", "16j", 0.1255, 0.367, 0.5844]}, "method": {"name": "DD-RSH-CAM supercell at one k-point, with the atoms held where r²SCAN+rVV10 left them after a search in PBEsol, and corrected for its size", "program": "VASP 6.6.1, with our DFT code for the band gap and the permittivities, and pydefect 0.10.1 for the correction", "known_error": "Seventeen donors' levels were 0.19 eV from measured ones on average, but the six deeper than 0.1 eV were 0.4 off and the worst 1.7."}, "notes": ["Charges from +1 to −1 were calculated, in a supercell of 49 atoms whose images lie 12.3 Å apart. There, at one mean-value k-point, away from Γ, VASP relaxed 13 defect structures with PBEsol, and then, with r²SCAN+rVV10, the best at each charge that the defect held. A relaxation stops, often at its first step in the second functional, once it is predicted to gain under 4 meV more in the first or 8 meV in the second, and that gain is counted. One that runs out of steps may have up to 50 meV left. The size correction (after Kumagai and Oba) uses a static permittivity taken as 20 to 23 by axis. In our DFT code's perturbation theory with r²SCAN a polar vibration is too near zero in frequency to fix the permittivity, and that vibration is taken as real and very soft. Of three sites it is on the one that is lowest at a charge of +1, by 0.24 and 0.24 eV in PBEsol. Its other charges were started only there, and on another site its levels may differ.", "VASP then ran DD-RSH-CAM on two of the defect's structures and on the perfect cell, with the atoms held. Those are the states that were stable in r²SCAN or might become so, with any other spin that lay lowest in PBEsol but that neither of the two could hold, and the hybrid hasn't tested any other charge. The valence-band top is the perfect cell's highest level, moved by r²SCAN's step from its k-point to the true top, and the gap of 1.2 eV is DD-RSH-CAM's by our DFT code. These values leave out spin–orbit coupling, which narrows the ground state's gap by 0.02 eV. DD-RSH-CAM's share of exact exchange falls from 100% at short range to 9% at long range, which is the inverse of the crystal's electronic permittivity, and is half way between at 0.4 Å.", "This La has its usual valence at a charge of +1, so at −1 the last electrons may be trapped on the host's atoms beside it. Only the nearest neighbours are listed, so longer bonds may be left out."], "caution": "Some of these results are doubtful; see the notes after them.", "values": {"host_band_gap_eV": 1.18, "stable_charges": null, "transition_levels": [{"charges": "+1/-1", "above_valence_band_eV": null, "below_conduction_band_eV": null}]}, "structure": {"cell": {"a": 14.488, "c": 13.624}, "sites": [["Ba", "2a", 0, 0, 0], ["Ba", "8i", 0.1675, 0.1675, 0.326], ["Ba", "16j", 0.1255, 0.367, 0.5844], ["Sn", "16j", 0.0497, 0.2279, 0.8334], ["Si", "4d", 0, 0.5, 0.25], ["Si", "8i", 0.0846, 0.0846, 0.5994], ["As", "4e", 0, 0, 0.2844], ["As", "8g", 0.1868, 0, 0.5], ["As", "8i", 0.1695, 0.1695, 0.9738], ["As", "8i", 0.1791, 0.1791, 0.6981], ["As", "16j", 0.0922, 0.3982, 0.3444]], "relaxed_in": "r²SCAN+rVV10", "starting_structure": "a measured one from the Crystallography Open Database"}, "ground_state": {"method": "r²SCAN+rVV10", "program": "our DFT code", "energy_above_hull_meV_per_atom": 0, "magnetic_order": "none"}, "notes_on_the_results": {"notes": ["As the Fermi level rises through the gap, the defect's charge seems to go from +1 to −1. (+1/−1) isn't settled: at a charge of 0, not every starting structure settled in the search for a distortion that traps its electron. Whatever that state's energy, the charges +1 and −1 cross 1.08 eV above the valence-band top and 0.09 eV below the conduction-band bottom, so the donor level is at least that deep. The charge of −1 may not be stable at all, since the state at a charge of 0 may lie lower.", "Counting from the valence-band top, the study from r²SCAN+rVV10's energies, in HSE06's gap of 1.2 eV, has (+1/−1) unsettled at 1.03 eV.", "At a charge of +1, it has 7 As at 3.11 to 3.45 Å, 1 Si at 3.35 Å and 1 Sn at 3.57 Å, where Ba had 7 As at 3.23 to 3.61 Å, 1 Si at 3.48 Å and 1 Sn at 3.57 Å. At a charge of −1, it has 7 As at 3.15 to 3.56 Å, 2 Sn at 3.22 to 3.56 Å and 1 Si at 3.42 Å, where Ba had 7 As at 3.23 to 3.61 Å, 1 Si at 3.48 Å and 1 Sn at 3.57 Å, and 2 Sn atoms have moved 0.7 to 0.9 Å towards the defect's site.", "Where La has a partly filled d or f shell, its levels are less sure, since its structures and spins come from semilocal functionals, and a hybrid too can misplace such a shell. Not every starting structure settled in the search for a distortion that traps an electron at a charge of +1, so a lower state at a charge of 0 may have been missed. At a charge of −1 the extra electrons spread widely from each of the search's usual starting structures that settled in PBEsol, whose conduction band lies too low. So four distorted starting structures were relaxed again at a k-point where that band lies 0.17 eV higher. The lowest structure that kept those electrons localised was relaxed in r²SCAN+rVV10 at the usual k-point, and kept them there too.", "The remaining notes are on the crystal's structure and ground state.", "At its size, the gap in r²SCAN+rVV10 is typically 20 to 40% too narrow, by our tests, and can be under half the real one."]}, "run_times": {"this_property": ["Our DFT code, r²SCAN DFPT permittivity and Born charges with their ground state (49 atoms, 3×3×3 k-mesh, further k-points of its own for the field's response): 2.4 min on 16 vCPUs (Intel Xeon).", "Our DFT code, RPA@r²SCAN dielectric matrix at one q-point with its ground state (49 atoms, 1 k-point, 5,965 empty bands, 100 eV screening cutoff): 12 min on 16 vCPUs (Intel Xeon).", "Our DFT code, DD-RSH-CAM single point (49 atoms, 4 k-points): 6.7 min on 32 vCPUs (AMD EPYC).", "Our DFT code, DD-RSH-CAM's screened stand-in single point with band energies (49 atoms, 4 k-points, bands at 1 k-point): 8.2 min on 32 vCPUs (AMD EPYC).", "Our DFT code, r²SCAN single point (49 atoms, 2×2×2 k-mesh): 42 s on 4 vCPUs (AMD EPYC).", "Our DFT code, r²SCAN single point (49 atoms, 3×3×3 k-mesh): 23 s on 16 vCPUs (AMD EPYC).", "Our DFT code, r²SCAN single point with band energies, 4 runs (49 atoms): from 41 s (3×3×3 k-mesh, bands at 4 k-points) to 87 s (2×2×2 k-mesh, bands at 30 k-points) on 16 vCPUs, summing to 4.3 min.", "Our DFT code, HSE06 single point with band energies (49 atoms, 4 k-points, bands at 1 k-point): 15 min on 32 vCPUs (Intel Xeon).", "Our DFT code, r²SCAN DFPT Γ-point phonons, permittivity and Born charges with their ground state (49 atoms, 3×3×3 k-mesh, further k-points of its own for the field's response): 40 min on 16 vCPUs (Intel Xeon).", "Our DFT code, r²SCAN DFPT Γ-point phonons with their ground state (49 atoms, 4×4×4 k-mesh): 44 min on 16 vCPUs (Intel Xeon).", "pydefect, finite-size charge corrections, 15 runs: 2 to 3 s each on 4 vCPUs, summing to 31 s.", "Its runs, timed or not, include those on the perfect crystal, and the semilocal search for the defect's structures."]}}